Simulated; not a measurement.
{"formula": "Zn2CrSbO6", "space_group": "P2_1/m", "property": "Bader charges", "method": {"name": "r²SCAN+U (U = 1 eV on Cr), with Bader's analysis of the density", "program": "our DFT code", "known_error": "In our tests on over 100 crystals, our DFT code's and VASP's mean charges of an element differed by 0.01 e in the median, and by about 0.3 e at most, in perchlorates, where our DFT code's match a calculation with all the electrons."}, "notes": ["Sites are numbered by element in the order of the structure's list, and are given only where an element's atoms differ by 0.05 e or more.", "A Bader charge is not an oxidation state: in a salt it's usually smaller, and in an alloy it also counts how the atoms share the space.", "Our own script averages the atoms' charges, and gives any maximum of the density on a bond between two like atoms of a non-metal or metalloid to those atoms.", "The values leave out spin–orbit coupling.", "The remaining notes are on the crystal's structure and ground state.", "In our tests on oxides, the gap in r²SCAN with a U missed measured ones by 0.5 eV on average, and was about as often too wide as too narrow.", "r²SCAN+U can choose the wrong magnetic order, or give one to a crystal that really has none."], "caution": "The crystal's structure or ground state is in some doubt; see the notes after the results.", "values": {"mean_charges_e": {"Zn": 1.36, "Cr": 1.91, "Sb": 3.06, "O": -1.28}, "charges_of_unlike_sites_e": {"O1": -1.31, "O2": -1.26, "O3": -1.28, "O4": -1.29}, "mean_basin_volumes_Å3": {"Zn": 9.1, "Cr": 7.8, "Sb": 8.7, "O": 11.3}}, "structure": {"cell": {"a": 5.16, "b": 7.596, "c": 5.227, "beta": 90.01}, "sites": [["Zn", "2e", 0.0116, 0.25, 0.4462], ["Zn", "2e", 0.518, 0.25, 0.9798], ["Cr", "2a", 0, 0, 0], ["Sb", "2d", 0.5, 0, 0.5], ["O", "2e", 0.6293, 0.25, 0.5761], ["O", "2e", 0.8866, 0.25, 0.0773], ["O", "4f", 0.1792, 0.0665, 0.6765], ["O", "4f", 0.3284, 0.0666, 0.1811]], "relaxed_in": "r²SCAN+U (U = 1 eV on Cr)", "starting_structure": "a calculated one from the Alexandria database"}, "ground_state": {"method": "r²SCAN+U", "program": "our DFT code", "energy_above_hull_meV_per_atom": 93, "magnetic_order": "ferromagnetic", "kind_of_order_is_decided_in_this_method": false}, "notes_on_the_results": {"notes": ["The remaining notes are on the crystal's structure and ground state.", "The magnetic order is undecided, since the lowest states are too close to rank with confidence.", "The gap depends on the order: in r²SCAN+U and on the same k-points, another state, with opposed spins and no net moment, has a gap that is 0.08 eV wider."]}, "run_times": {"this_property": ["Our DFT code, r²SCAN+U single point with Bader charges (20 atoms, 192 k-points, spin-polarised): 31 s on 16 vCPUs (AMD EPYC)."]}}